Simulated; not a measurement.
{"formula": "In2CrF8", "space_group": "C2/m", "property": "Bader charges", "method": {"name": "r²SCAN+U (U = 1 eV on Cr), with Bader's analysis of the density", "program": "our DFT code", "known_error": "In our tests on over 100 crystals, our DFT code's and VASP's mean charges of an element differed by 0.01 e in the median, and by about 0.3 e at most, in perchlorates, where our DFT code's match a calculation with all the electrons."}, "notes": ["A Bader charge is not an oxidation state: in a salt it's usually smaller, and in an alloy it also counts how the atoms share the space.", "Our own script averages the atoms' charges, and gives any maximum of the density on a bond between two like atoms of a non-metal or metalloid to those atoms.", "The remaining notes are on the crystal's structure and ground state.", "In our tests on five chlorides and bromides, the gap in r²SCAN with a U was up to 1.5 eV too narrow. We have tested no fluoride, whose gap may be several eV too narrow.", "r²SCAN+U can choose the wrong magnetic order, or give one to a crystal that really has none."], "caution": "The crystal's structure or ground state is in some doubt; see the notes after the results.", "structure": {"cell": {"a": 8.824, "b": 6.643, "c": 5.141, "beta": 102.92}, "sites": [["In", "4i", 0.3194, 0, 0.5637], ["Cr", "2a", 0, 0, 0], ["F", "4i", 0.1652, 0, 0.8078], ["F", "4i", 0.4383, 0, 0.2517], ["F", "8j", 0.1459, 0.1924, 0.3046]], "relaxed_in": "r²SCAN+U (U = 1 eV on Cr)", "starting_structure": "a calculated one from the Alexandria database"}, "values": {"mean_charges_e": {"In": 2.23, "Cr": 1.65, "F": -0.76}, "mean_basin_volumes_Å3": {"In": 10.9, "Cr": 10.9, "F": 14.3}}, "ground_state": {"method": "r²SCAN+U", "program": "our DFT code", "energy_above_hull_meV_per_atom": 61, "magnetic_order": "ferromagnetic", "kind_of_order_is_decided_in_this_method": false}, "notes_on_the_results": {"notes": ["The remaining notes are on the crystal's structure and ground state.", "The magnetic order is undecided, since the lowest states are too close to rank with confidence.", "The gap depends on the order: in r²SCAN+U and on the same k-points, another state, with opposed spins and no net moment, has a gap that is 0.17 eV wider."]}, "run_times": {"this_property": ["Our DFT code, r²SCAN+U single point with Bader charges (11 atoms, 240 k-points, spin-polarised): 21 s on 16 vCPUs (AMD EPYC)."]}}